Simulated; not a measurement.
{"formula": "Rb2CaSi4O10", "space_group": "P-1", "property": "electric field gradients and quadrupole couplings", "method": {"name": "r²SCAN", "program": "dft", "known_error": "In our tests on 74 crystals, 83 quadrupole couplings of various elements lay typically 10% from the measured ones, and within 25% four times in five, though small ones can be far off."}, "notes": ["The gradients are for atoms at rest. Vzz is the tensor's principal value of largest size. A coupling is the size of eQVzz/h, for the isotope's tabulated quadrupole moment Q (Stone, IAEA, INDC(NDS)-0833, 2021). A site's number counts its element's sites in the structure's order.", "The remaining notes are on the crystal's structure and ground state.", "The gap in r²SCAN is typically 20 to 30% too narrow, by our tests."], "caution": "Some of these results are doubtful; see the notes after them.", "values": {"sites": {"Rb1": {"Vzz_1e21_V_per_m2": 4.36, "asymmetry": 0.79, "Vzz_axis": "at 71° to its shortest bond (to O)", "isotope": "87Rb", "quadrupole_coupling_size_MHz": 14.1, "highest_NQR_line_MHz": 7.74}, "Rb2": {"Vzz_1e21_V_per_m2": -8.75, "asymmetry": 0.82, "Vzz_axis": "towards a neighbouring O", "isotope": "87Rb", "quadrupole_coupling_size_MHz": 28.2, "highest_NQR_line_MHz": 15.6}, "Ca": {"Vzz_1e21_V_per_m2": -2.42, "asymmetry": 0.83, "isotope": "43Ca", "quadrupole_coupling_size_MHz": 2.39, "highest_NQR_line_MHz": 0.473}, "Si1": {"Vzz_1e21_V_per_m2": -2.73, "asymmetry": 0.42}, "Si2": {"Vzz_1e21_V_per_m2": -3.9, "asymmetry": 0.18}, "Si3": {"Vzz_1e21_V_per_m2": -3.81, "asymmetry": 0.05}, "Si4": {"Vzz_1e21_V_per_m2": -3.98, "asymmetry": 0.12}, "O1": {"Vzz_1e21_V_per_m2": 8.14, "asymmetry": 0.2, "isotope": "17O", "quadrupole_coupling_size_MHz": 5.04, "highest_NQR_line_MHz": 1.5}, "O2": {"Vzz_1e21_V_per_m2": 4.34, "asymmetry": 0.18, "isotope": "17O", "quadrupole_coupling_size_MHz": 2.69, "highest_NQR_line_MHz": 0.8}, "O3": {"Vzz_1e21_V_per_m2": 8.41, "asymmetry": 0.16, "isotope": "17O", "quadrupole_coupling_size_MHz": 5.21, "highest_NQR_line_MHz": 1.55}, "O4": {"Vzz_1e21_V_per_m2": 4.3, "asymmetry": 0.39, "isotope": "17O", "quadrupole_coupling_size_MHz": 2.66, "highest_NQR_line_MHz": 0.777}, "O5": {"Vzz_1e21_V_per_m2": 8.68, "asymmetry": 0.38, "isotope": "17O", "quadrupole_coupling_size_MHz": 5.38, "highest_NQR_line_MHz": 1.57}, "O6": {"Vzz_1e21_V_per_m2": 8.5, "asymmetry": 0.24, "isotope": "17O", "quadrupole_coupling_size_MHz": 5.26, "highest_NQR_line_MHz": 1.56}, "O7": {"Vzz_1e21_V_per_m2": 8.08, "asymmetry": 0.32, "isotope": "17O", "quadrupole_coupling_size_MHz": 5.0, "highest_NQR_line_MHz": 1.47}, "O8": {"Vzz_1e21_V_per_m2": 4.0, "asymmetry": 0.29, "isotope": "17O", "quadrupole_coupling_size_MHz": 2.48, "highest_NQR_line_MHz": 0.73}, "O9": {"Vzz_1e21_V_per_m2": 3.84, "asymmetry": 0.39, "isotope": "17O", "quadrupole_coupling_size_MHz": 2.38, "highest_NQR_line_MHz": 0.694}, "O10": {"Vzz_1e21_V_per_m2": 8.75, "asymmetry": 0.34, "isotope": "17O", "quadrupole_coupling_size_MHz": 5.41, "highest_NQR_line_MHz": 1.59}}}, "structure": {"cell": {"a": 7.138, "b": 8.611, "c": 10.363, "alpha": 106.23, "beta": 100.26, "gamma": 110.84}, "sites": [["Rb", "2i", 0.1541, 0.3214, 0.4944], ["Rb", "2i", 0.2078, 0.656, 0.924], ["Ca", "2i", 0.2471, 0.1963, 0.0908], ["Si", "2i", 0.123, 0.8875, 0.2431], ["Si", "2i", 0.2978, 0.6246, 0.3076], ["Si", "2i", 0.3096, 0.1396, 0.7512], ["Si", "2i", 0.4273, 0.822, 0.6366], ["O", "2i", 0.0706, 0.1245, 0.6892], ["O", "2i", 0.0812, 0.9133, 0.096], ["O", "2i", 0.1547, 0.7036, 0.2257], ["O", "2i", 0.193, 0.414, 0.2342], ["O", "2i", 0.2947, 0.9418, 0.6674], ["O", "2i", 0.2984, 0.6814, 0.4725], ["O", "2i", 0.3357, 0.0531, 0.3632], ["O", "2i", 0.3866, 0.2026, 0.9167], ["O", "2i", 0.4381, 0.7195, 0.7402], ["O", "2i", 0.4591, 0.2797, 0.6921]], "relaxed_in": "r²SCAN", "starting_structure": "a guess, made by putting other elements into another crystal's structure, and relaxing or resizing it with learned potentials"}, "ground_state": {"method": "r²SCAN", "program": "dft", "energy_above_hull_meV_per_atom": 0, "magnetic_order": "none"}, "notes_on_the_results": {"notes": ["Where the asymmetry is near 1, Vzz's sign and axis say little."]}, "run_times": {"this_property": ["r²SCAN single point with electric field gradients (34 atoms, 80 k-points): 30 s on 16 vCPUs (Intel Xeon)."]}}